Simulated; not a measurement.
{"formula": "NiZn2Al", "space_group": "Pmmn", "property": "Bader charges", "method": {"name": "r²SCAN, with Bader's analysis of the density", "program": "our DFT code", "known_error": "In our tests on over 100 crystals, our DFT code's and VASP's mean charges of an element differed by 0.01 e in the median, and by about 0.3 e at most, in perchlorates, where our DFT code's match a calculation with all the electrons."}, "notes": ["A Bader charge is not an oxidation state: in a salt it's usually smaller, and in an alloy it also counts how the atoms share the space.", "Our own script averages the atoms' charges, and gives any maximum of the density on a bond between two like atoms of a non-metal or metalloid to those atoms.", "Electrons between the atoms, as in an electride, count as an atom's unless the density has a maximum there."], "values": {"mean_charges_e": {"Ni": -0.99, "Zn": -0.23, "Al": 1.45}, "mean_basin_volumes_Å3": {"Ni": 15.5, "Zn": 13.8, "Al": 8.1}}, "structure": {"origin_choice": 2, "cell": {"a": 4.231, "b": 5.205, "c": 4.644}, "sites": [["Ni", "2a", 0.25, 0.25, 0.156], ["Zn", "4e", 0.25, 0.003, 0.6563], ["Al", "2b", 0.25, 0.75, 0.135]], "relaxed_in": "r²SCAN", "starting_structure": "a calculated one from the Open Quantum Materials Database"}, "ground_state": {"method": "r²SCAN", "program": "our DFT code", "energy_above_hull_meV_per_atom": 100, "magnetic_order": "none"}, "run_times": {"this_property": ["Our DFT code, r²SCAN single point with Bader charges (8 atoms, 864 k-points): 41 s on 4 vCPUs (Intel Xeon)."]}}